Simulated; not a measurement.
{"formula": "ScMgSn", "space_group": "P4/nmm", "property": "Bader charges", "method": {"name": "r²SCAN, with Bader's analysis of the density", "program": "our DFT code", "known_error": "In our tests on over 100 crystals, our DFT code's and VASP's mean charges of an element differed by 0.01 e in the median, and by about 0.3 e at most, in perchlorates, where our DFT code's match a calculation with all the electrons."}, "notes": ["A Bader charge is not an oxidation state: in a salt it's usually smaller, and in an alloy it also counts how the atoms share the space.", "Our own script averages the atoms' charges, and gives any maximum of the density on a bond between two like atoms of a non-metal or metalloid to those atoms.", "Electrons between the atoms, as in an electride, count as an atom's unless the density has a maximum there.", "The values leave out spin–orbit coupling."], "caution": "The crystal's structure or ground state is in some doubt; see the notes after the results.", "structure": {"origin_choice": 2, "cell": {"a": 4.239, "c": 7.687}, "sites": [["Sc", "2c", 0.25, 0.25, 0.3498], ["Mg", "2a", 0.75, 0.25, 0], ["Sn", "2c", 0.25, 0.25, 0.7304]], "relaxed_in": "r²SCAN", "starting_structure": "a calculated one from the Alexandria database"}, "values": {"mean_charges_e": {"Sc": 1.42, "Mg": 1.43, "Sn": -2.84}, "mean_basin_volumes_Å3": {"Sc": 14.2, "Mg": 7.5, "Sn": 47.3}}, "ground_state": {"method": "r²SCAN", "program": "our DFT code", "energy_above_hull_meV_per_atom": 80, "magnetic_order": "antiferromagnetic"}, "notes_on_the_results": {"notes": ["The remaining notes are on the crystal's structure and ground state.", "The crystal lies 80 meV per atom above another structure of this formula, one from our own calculations in space group I4/mmm.", "Only some starts reach its moments, and DFT often gives such a metal moments that the real one lacks, so this one's may not be real."]}, "run_times": {"this_property": ["Our DFT code, r²SCAN single point with Bader charges (12 atoms, 324 k-points, spin-polarised): 46 s on 16 vCPUs (Intel Xeon)."]}}